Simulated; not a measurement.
{"formula": "Bi2NiRhO8", "space_group": "P2/m", "property": "electric field gradients and quadrupole couplings", "method": {"name": "r²SCAN+U (U = 2.4 eV on Ni)", "program": "our DFT code", "known_error": "In our tests on 74 crystals, none a known magnet or with a U, 83 quadrupole couplings lay typically 10% from the measured ones, but small ones can be far off, and in four salts with nearly degenerate d orbitals Fe's Mössbauer splittings were mostly 1.6 to 3 times too large."}, "notes": ["The gradients are for atoms at rest. Vzz is the tensor's principal value of largest size. A coupling is the size of eQVzz/h, for the isotope's tabulated quadrupole moment Q (Stone, IAEA, INDC(NDS)-0833, 2021, and for Bi arXiv:2503.19488). A site's number counts its element's sites in the structure's order. The gradients are calculated with harder PAW data than usual, which can change the gradients at elements other than Bi by about a tenth.", "Spin–orbit coupling is left out, which can move the gradients at and beside Bi. In our tests it moved some heavy elements' by next to nothing, and Bi's in Bi₂Se₃ by over half.", "The gradient at Ni is less sure than the known error says. In our repeats of gradients over 0.3 × 10²¹ V/m² that passed our other checks, our DFT code's and VASP's sizes differed by over a quarter at 17 of 48 sites of Ni and 12 of 44 of Ir, against 4% of all others.", "The gradients are those of the magnetic state, whose order, uneven filling of the orbitals or slight distortion can give a site a gradient or an asymmetry that the structure's symmetry forbids. Where it makes a site's atoms differ, the largest is given. An NQR line leaves out the hyperfine field of that order, which would split it.", "The remaining notes are on the crystal's structure and ground state.", "The magnetic orders were compared without spin–orbit coupling, which is strong on Rh, and can change which is lowest.", "r²SCAN+U can choose the wrong magnetic order, or give one to a crystal that really has none."], "caution": "Some of these results are doubtful; see the notes after them.", "structure": {"cell": {"a": 4.673, "b": 6.614, "c": 4.68, "beta": 90.5}, "sites": [["Bi", "2i", 0, 0.2458, 0], ["Ni", "1g", 0.5, 0, 0.5], ["Rh", "1h", 0.5, 0.5, 0.5], ["O", "2m", 0.2047, 0, 0.8001], ["O", "2n", 0.2104, 0.5, 0.7955], ["O", "4o", 0.3132, 0.2589, 0.3194]], "relaxed_in": "r²SCAN+U (U = 2.4 eV on Ni)", "starting_structure": "a calculated one from the Alexandria database"}, "values": {"sites": {"Bi": {"Vzz_1e21_V_per_m2": 22.2, "asymmetry": 0.94, "Vzz_axis": "at 90° to its shortest bond (to O)", "isotope": "209Bi", "quadrupole_coupling_size_MHz": 227, "highest_NQR_line_MHz": 34.9}, "Ni": {"Vzz_1e21_V_per_m2": -5.5, "asymmetry": 0.02, "isotope": "61Ni", "quadrupole_coupling_size_MHz": 21.5, "highest_NQR_line_MHz": 10.8}, "Rh": {"Vzz_1e21_V_per_m2": -16.1, "asymmetry": 0.58}, "O1": {"Vzz_1e21_V_per_m2": -12.7, "asymmetry": 0.43, "isotope": "17O", "quadrupole_coupling_size_MHz": 7.85, "highest_NQR_line_MHz": 2.28}, "O2": {"Vzz_1e21_V_per_m2": -11.3, "asymmetry": 0.21, "isotope": "17O", "quadrupole_coupling_size_MHz": 6.99, "highest_NQR_line_MHz": 2.08}, "O3": {"Vzz_1e21_V_per_m2": -12.9, "asymmetry": 0.84, "isotope": "17O", "quadrupole_coupling_size_MHz": 7.96, "highest_NQR_line_MHz": 2.16}}}, "ground_state": {"method": "r²SCAN+U", "program": "our DFT code", "energy_above_hull_meV_per_atom": 73, "magnetic_order": "antiferromagnetic"}, "notes_on_the_results": {"notes": ["By Löwdin's projections, Bi's p orbital along the axis of Vzz holds 0.54 electrons, and the two across it 0.55 each on average. These counts move charge from anions to cations, so they compare only between sites with like neighbours, and to about 0.03 electron. In our tests an imbalance of under 0.2 electron followed the gradient poorly.", "At Ni, Rh, O1, O2 and O3, a coarser mesh of k-points may change the gradient by up to a quarter, or by 0.04 × 10²¹ V/m² where it is small.", "Where the asymmetry is near 1, Vzz's sign and axis say little.", "The remaining notes are on the crystal's structure and ground state.", "The crystal's structure is within 0.1 Å of space group Cmmm.", "The electrons with a U may settle in several states, and this is the lowest that a search found in this cell.", "The crystal comes out as a metal with its U, which suits insulators: a U favours moments, and an order of charges or orbitals that would open a gap can be missed."]}, "run_times": {"this_property": ["Our DFT code, r²SCAN+U single point with electric field gradients (24 atoms, 630 k-points, spin-polarised, 800 eV cutoff): 1.8 min on 32 vCPUs (AMD EPYC).", "Our DFT code, r²SCAN+U single point with electric field gradients (24 atoms, 324 k-points, spin-polarised, 800 eV cutoff): 1.9 min on 16 vCPUs (AMD EPYC).", "Our DFT code, r²SCAN+U single point (24 atoms, 324 k-points, spin-polarised): 61 s on 16 vCPUs (AMD EPYC).", "Together these used 1.7 vCPU-hours."]}}